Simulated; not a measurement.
{"formula": "ScTiAg", "space_group": "Cmcm", "property": "optical response and colour of a metal", "method": {"name": "r²SCAN", "program": "dft", "known_error": "In our tests on 21 metals, its reflectance near 633 nm missed the measured one by 4 percentage points in the median, but by 19 to 28 in copper, TiN and AuAl₂, and in an earlier test by 38 in VN."}, "notes": ["The spectrum is that of independent particles, without local fields or spin–orbit coupling. The free electrons' damping isn't calculated, but taken as 0.1 eV. The transitions between bands are smeared by 0.1 eV, and their lifetimes, which would smooth peaks and dips, are left out.", "A reflectance is a flat surface's at normal incidence, and the colour is that of its mirror reflection in daylight. They and ε are means over polarisations. The film is free-standing and has that mean ε, and the sunlight is AM1.5G. The sphere is far smaller than the wavelength, and a value for a range is a mean over photon energy. The dip is the lowest clear local minimum from 390 to 750 nm, and its place is only rough.", "r²SCAN puts the filled d bands of Ag too high, so any transitions from them begin too low, in a true metal by some tenths of an eV.", "The lowest plasmon is taken as the first energy at which ε₁ rises through zero with an ε₂ under 2, or under 5 if that zero is sharp. The strongest peak of energy loss can lie far higher. Over 8 eV ε₁ often grazes zero, so the plasmon can be many eV wide, and another zero could have counted. Its energy hasn't been tested against measurement."], "values": {"unscreened_plasma_energy_of_free_electrons_eV": 3.05, "least_unscreened_plasma_energy_over_polarisations_eV": 2.07, "polarisation_of_plasmon_and_onset": "along a", "lowest_plasmon_eV": 12.14, "interband_onset_eV": null, "reflectance_percent": {"450 nm": 55, "550 nm": 55, "633 nm": 55, "650 nm": 56}, "permittivity_at_633_nm": {"ε1": -2.8, "ε2": 18}, "dip_in_reflectance": {"wavelength_nm": 570, "reflectance_percent": 54}, "interband_ε2": {"0.5 eV": 62, "0.75 eV": 43, "1 eV": 41, "1.25 eV": 33, "1.5 eV": 24, "2 eV": 18, "3 eV": 11, "5 eV": 4.8}, "plasmonic_quality_−ε1/ε2_at_633_nm": 0.15, "colour_CIELAB": {"L*": 79, "a*": -1, "b*": 0, "C*": 1}, "sunlight_absorbed_by_an_opaque_piece_percent": 40, "daylight_through_a_10_nm_film_percent": 24, "width_of_hyperbolic_range_eV": 0.0, "absorption_of_a_small_sphere_in_water_um2_per_um3": {"400 to 700 nm": 18, "700 to 1350 nm": 5.1}, "mean_interband_ε2_from_800_to_2500_nm": 39}, "structure": {"cell": {"a": 3.121, "b": 15.381, "c": 4.744}, "sites": [["Sc", "4c", 0, 0.102, 0.25], ["Ti", "4c", 0, 0.7732, 0.25], ["Ag", "4c", 0, 0.4358, 0.25]], "relaxed_in": "r²SCAN", "starting_structure": "a calculated one from the Alexandria database"}, "ground_state": {"method": "r²SCAN", "program": "dft", "energy_above_hull_meV_per_atom": 105, "magnetic_order": "none"}, "notes_on_the_results": {"notes": ["The free electrons' plasma energy is 3.05 eV (3.7 along a, 2.1 along b and 3.2 along c). The plasmon is given for light polarised along a, where the crystal conducts best. That polarisation's ε₁ first rises through zero at 1.24 eV, but with an ε₂ of 25 that is too damped to count as a plasmon. The lowest zero that is sharp, or has little loss, is the plasmon at 12.14 eV.", "Up to 8 eV, the mean ε₂ of the transitions between bands has a local peak of 7.1 at 6.3 eV. For light polarised along a, the ε₂ of the transitions between bands is already over 1 at 0.3 eV, the lowest energy that is looked at, so no onset is given. A clear window, in which it stays under 1 just above the plasmon, is looked for only where the plasmon lies under 5 eV.", "At 633 nm, depending on the polarisation, it reflects 53% along a, 55% along b and 58% along c, a contrast of 5 points.", "Between 0.5 and 5 eV, a small sphere of it in water absorbs with its most prominent peak at 4.52 eV, where its cross-section for each volume is 90 μm² per μm³ and ε is −2.1 + 4.1i for the polarisation that absorbs most. The sphere's plasmon needs ε₁ near −3.5 and a small ε₂.", "From 0.3 eV, the lowest energy that is looked at, to 1.13 eV, ε₁ is negative for one polarisation and positive for another, and that is the widest of several such stretches. But to count as hyperbolic it has to be larger in size than ε₂ in both, and no such range is 0.05 eV wide. Within that stretch it comes nearest at 0.30 eV, where ε is −117 + 110i along a, 35 + 112i along b and −69 + 198i along c."]}, "run_times": {"this_property": ["r²SCAN single point with independent-particle optics (6 atoms, 560 k-points, 280-point k-mesh for the optics, 97 bands, k·p interpolation between the k-points): 1.7 min on 4 vCPUs (Intel Xeon)."]}}